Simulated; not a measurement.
{"material": "amorphous SiO₂/largely crystalline HfO₂ with an oxide layer of 75% Ta and 25% Ga", "family": "dipole layers between amorphous silica and largely crystalline hafnia", "design": {"dopant": "Ga", "codopant": "Ta", "share": 75}, "added_cations_1e14_per_cm2": {"Ga": 1.81, "Ta": 5.44}, "method": "Learned potentials made this structure. NEP89 quenched the two films, and PET-MAD relaxed them, and then, with every mass set to 25 u, melted the middle of the stack at 5000 K, held it at 3200 K for 4.5 ps, cooled it to 1400 K in 9 ps and then to 100 K, and relaxed it. r²SCAN at 500 eV (PAW, Γ point, dipole correction) then relaxed it for up to 12 steps, towards 0.12 eV/Å. Atoms tagged 0 stayed where the potentials put them, and those tagged 2 moved as one body. The undoped stacks' and crystalline oxides' values were calculated beforehand in the DFT code, with the same PAW files. A threshold shift is the vacuum step of a blank, which is the same stack with a layer of HfO₂, less this stack's.", "check_against_measurements": "This method missed its check: for six elements, differences between mean shifts were 0.32 V off, where 0.25 was allowed and predicting no change gives 0.44. That supports a large change's direction, and not its size. The other quantities are unchecked. No measured shift was compared for Ga.", "limits": "There is no silicon channel, gate metal or fixed charge, and the layer was put at the interface by hand. The potentials have no explicit long-range electrostatics. PET-MAD's energies favour large dipoles more than r²SCAN's do, so it probably exaggerates differences between layers. The slab's free faces can set its gap. The melt's height is fixed by an assumed volume for each oxide, which the added thickness mostly repeats.", "note": "This is one small glass. Its step scatters from glass to glass by 0.6 to 1.2 V, depending on the layer, so only the mean of many is a prediction. A state's shares are as the DFT code divides it among the atoms, and another division would give other shares.", "zero_of_the_shifts": "The blank only adds HfO₂ to HfO₂, which should shift nothing, yet its vacuum step lies 0.26 ± 0.05 V from that of the stack with no layer, for an unknown cause. So the zero of these shifts is unsure by about that much, and those from the blank were mostly more negative than the measured ones. This layer's mean shift is negative from the blank and positive from the stack with no layer, so the calculation doesn't show which way it moves a threshold.", "threshold_shift_of_all_cells_V": {"mean": -0.124, "standard_error": 0.075, "cells": 127, "mean_from_the_stack_with_no_layer": 0.145}, "r2SCAN": {"vacuum_step_hafnia_less_silica_eV": -1.147, "slab_gap_eV": 3.81, "highest_filled_state_shares": {"O": 0.94, "Si": 0.0, "Hf": 0.06, "Ta": 0.0, "Ga": 0.0}, "lowest_empty_state_shares": {"O": 0.39, "Si": 0.01, "Hf": 0.09, "Ta": 0.48, "Ga": 0.02}, "threshold_shift_V": 0.413, "largest_force_left_eV_per_angstrom": 0.104, "dopants": {"Ga": {"effective_coordination_number": 3.15, "oxygen_bond_angstrom": 1.779, "share_of_its_oxygens_on_Si": 0.71, "share_of_its_oxygens_on_Hf": 0.0}, "Ta": {"effective_coordination_number": 4.83, "oxygen_bond_angstrom": 1.932, "share_of_its_oxygens_on_Si": 0.15, "share_of_its_oxygens_on_Hf": 0.65}}, "Si_O_Si_bridges": 43, "oxygens_on_one_Si": 10, "O_O_bonds": 0}, "structure_from_the_learned_potentials": {"cell_angstrom": [10.5, 10.5, 30.0], "elements": "O O Si O O O O O O O Si O O O Si Si O O Si Si O O Si Si O O Si O Si Si O Si Si Si Si Si O Si Si O Si O Si O O O O O Si O O O O O O Si O O O O O O O Si O O Si O O O O O O Hf Hf Hf O O O Hf O O O O O Hf O O O Hf Hf Hf O O O Hf O O O O O Hf O O O O O O O Hf O O O O Hf O Hf O O Hf Hf O O O Hf O O O O O Hf O Hf Hf Hf Hf O Hf O O O Hf O Hf O Ta O O O O Ga O O O O Ta O Ta O Ta O Ga O O Ta O O Ta O O", "tags": "10100010110100101111011010000011100011111111101011110000100000100001011122112221211122111112122221211212212122121111121221112222222111121112222111111111111111111111111111", "positions_angstrom": [[8.476, 8.833, 10.274], [10.096, 2.97, 6.345], [1.926, 0.132, 11.491], [10.276, 7.886, 8.468], [8.275, 9.634, 7.825], [0.673, 5.413, 7.587], [8.254, 4.915, 10.653], [6.567, 9.819, 5.68], [1.245, 6.258, 10.008], [4.616, 0.936, 14.282], [7.968, 6.648, 6.694], [6.529, 5.162, 13.167], [10.433, 0.871, 7.89], [6.603, 4.826, 8.686], [7.79, 9.251, 11.668], [10.237, 1.318, 6.335], [1.143, 8.011, 16.684], [6.909, 2.584, 12.998], [8.17, 1.74, 12.461], [1.523, 4.998, 10.989], [8.426, 7.992, 5.838], [2.756, 1.544, 11.246], [5.897, 3.789, 12.62], [3.906, 7.888, 8.244], [4.139, 7.168, 12.257], [9.047, 0.356, 5.711], [1.273, 0.52, 8.721], [5.052, 3.951, 6.865], [8.095, 9.594, 6.212], [8.754, 8.41, 8.777], [5.802, 3.936, 11.017], [5.137, 7.707, 11.093], [3.004, 2.558, 9.934], [2.573, 0.771, 6.181], [4.541, 2.48, 7.315], [5.128, 10.182, 6.345], [3.036, 9.598, 11.907], [0.601, 6.21, 13.66], [10.348, 9.236, 13.362], [8.924, 8.736, 12.741], [6.681, 5.08, 10.254], [3.146, 8.977, 14.703], [4.154, 2.499, 14.536], [2.785, 4.093, 10.477], [1.572, 5.578, 12.516], [2.347, 10.496, 7.616], [7.677, 0.324, 11.913], [4.578, 6.407, 8.095], [9.34, 3.744, 10.352], [0.24, 4.042, 11.058], [6.102, 6.517, 10.599], [8.85, 2.415, 11.152], [7.896, 7.128, 8.263], [5.435, 1.147, 7.027], [3.135, 2.264, 6.519], [9.962, 4.317, 7.307], [6.266, 8.721, 11.759], [4.354, 2.448, 8.922], [2.32, 7.533, 8.005], [6.473, 6.124, 6.337], [8.878, 5.3, 6.584], [1.109, 0.936, 5.5], [4.331, 8.304, 9.783], [0.96, 6.769, 8.481], [9.624, 3.639, 8.754], [4.681, 8.892, 7.23], [5.628, 5.337, 7.488], [1.753, 2.065, 9.043], [3.78, 10.468, 5.421], [0.665, 10.42, 12.578], [2.605, 2.333, 15.004], [1.179, 10.199, 10.082], [5.846, 5.705, 22.568], [7.101, 2.203, 24.15], [6.087, 2.474, 17.221], [5.996, 2.267, 20.479], [8.569, 5.707, 22.755], [5.847, 2.203, 22.567], [5.809, 0.454, 24.524], [1.871, 6.027, 16.926], [5.807, 7.46, 24.524], [0.794, 6.086, 18.613], [10.027, 2.239, 19.008], [10.302, 9.319, 18.835], [0.554, 3.955, 24.516], [9.685, 7.455, 23.042], [10.056, 7.438, 20.788], [2.13, 7.42, 20.854], [8.573, 0.226, 17.121], [6.11, 9.087, 20.48], [8.777, 0.554, 19.413], [7.103, 9.202, 24.15], [7.769, 9.229, 19.197], [3.321, 2.206, 22.764], [5.85, 9.2, 22.566], [9.684, 3.955, 23.042], [0.555, 0.454, 24.517], [7.465, 2.248, 18.861], [8.571, 9.204, 22.756], [10.015, 4.067, 20.883], [10.029, 0.426, 20.932], [4.433, 7.458, 23.054], [8.593, 5.568, 18.5], [8.251, 7.453, 24.573], [2.996, 3.955, 24.576], [6.006, 0.585, 16.543], [5.808, 3.957, 24.525], [4.776, 3.984, 20.948], [8.248, 3.955, 24.568], [1.846, 9.204, 24.149], [2.047, 3.958, 20.479], [0.554, 7.455, 24.517], [6.316, 7.369, 18.128], [7.905, 2.688, 16.214], [8.746, 3.857, 19.368], [2.155, 1.775, 18.629], [1.039, 2.282, 20.432], [0.597, 5.699, 22.56], [7.216, 0.558, 20.722], [1.847, 5.703, 24.148], [7.103, 5.705, 24.149], [2.123, 4.003, 17.161], [4.665, 0.406, 20.87], [5.268, 9.722, 18.713], [9.684, 0.456, 23.044], [3.319, 9.208, 22.764], [2.995, 0.456, 24.579], [3.32, 5.707, 22.762], [0.594, 2.203, 22.562], [8.25, 0.454, 24.571], [4.435, 0.456, 23.055], [2.128, 0.503, 20.697], [8.84, 7.4, 19.176], [1.161, 9.1, 20.476], [6.836, 9.356, 17.307], [4.436, 3.958, 23.052], [3.313, 0.466, 16.924], [5.887, 5.67, 20.509], [7.247, 4.042, 20.649], [0.596, 9.2, 22.562], [8.567, 2.204, 22.755], [1.848, 2.205, 24.148], [2.993, 7.455, 24.577], [1.176, 5.741, 20.548], [8.727, 8.161, 17.042], [5.696, 6.076, 17.009], [5.592, 8.671, 15.875], [9.999, 9.62, 14.89], [0.063, 2.907, 16.008], [4.875, 1.96, 18.786], [2.945, 8.247, 13.062], [7.044, 5.937, 15.717], [4.864, 7.43, 20.879], [5.844, 4.629, 18.17], [3.853, 6.331, 16.778], [1.785, 2.238, 16.736], [9.066, 1.553, 13.835], [10.322, 9.227, 16.836], [7.348, 7.167, 20.533], [9.293, 1.576, 15.741], [2.605, 9.274, 18.981], [7.874, 5.681, 14.172], [4.948, 3.188, 15.773], [4.439, 3.398, 13.225], [3.504, 0.363, 19.182], [9.513, 5.92, 13.573], [1.181, 5.824, 15.084], [4.332, 10.1, 15.592], [0.497, 0.622, 16.644], [0.89, 7.88, 13.328]]}, "structure_after_r2SCAN": {"cell_angstrom": [10.5, 10.5, 30.0], "elements": "O O Si O O O O O O O Si O O O Si Si O O Si Si O O Si Si O O Si O Si Si O Si Si Si Si Si O Si Si O Si O Si O O O O O Si O O O O O O Si O O O O O O O Si O O Si O O O O O O Hf Hf Hf O O O Hf O O O O O Hf O O O Hf Hf Hf O O O Hf O O O O O Hf O O O O O O O Hf O O O O Hf O Hf O O Hf Hf O O O Hf O O O O O Hf O Hf Hf Hf Hf O Hf O O O Hf O Hf O Ta O O O O Ga O O O O Ta O Ta O Ta O Ga O O Ta O O Ta O O", "tags": "10100010110100101111011010000011100011111111101011110000100000100001011122112221211122111112122221211212212122121111121221112222222111121112222111111111111111111111111111", "positions_angstrom": [[8.562, 8.852, 10.286], [10.096, 2.97, 6.345], [2.04, 0.141, 11.463], [10.276, 7.886, 8.468], [8.275, 9.634, 7.825], [0.673, 5.413, 7.587], [8.354, 4.963, 10.627], [6.567, 9.819, 5.68], [1.26, 6.281, 10.001], [5.106, 0.948, 14.287], [7.968, 6.648, 6.694], [6.773, 5.246, 13.149], [10.433, 0.871, 7.89], [6.603, 4.826, 8.686], [7.916, 9.276, 11.7], [10.237, 1.318, 6.335], [1.736, 8.126, 16.533], [7.21, 2.689, 13.018], [8.395, 1.768, 12.44], [1.602, 5.033, 10.972], [8.426, 7.992, 5.838], [2.818, 1.572, 11.226], [6.152, 3.852, 12.631], [3.906, 7.888, 8.244], [4.284, 7.205, 12.247], [9.047, 0.356, 5.711], [1.273, 0.52, 8.721], [5.052, 3.951, 6.865], [8.095, 9.594, 6.212], [8.754, 8.41, 8.777], [5.951, 3.975, 11.04], [5.251, 7.746, 11.07], [3.014, 2.57, 9.916], [2.573, 0.771, 6.181], [4.541, 2.48, 7.315], [5.128, 10.182, 6.345], [3.176, 9.658, 11.924], [0.89, 6.265, 13.661], [10.517, 9.275, 13.357], [9.076, 8.762, 12.775], [6.778, 5.119, 10.237], [3.683, 9.015, 14.713], [4.627, 2.487, 14.578], [2.832, 4.116, 10.423], [1.786, 5.636, 12.468], [2.347, 10.496, 7.616], [7.819, 0.346, 11.977], [4.578, 6.407, 8.095], [9.426, 3.774, 10.348], [0.311, 4.089, 11.08], [6.223, 6.568, 10.566], [8.969, 2.4, 11.066], [7.896, 7.128, 8.263], [5.435, 1.147, 7.027], [3.135, 2.264, 6.519], [9.962, 4.317, 7.307], [6.383, 8.758, 11.755], [4.354, 2.448, 8.922], [2.32, 7.533, 8.005], [6.473, 6.124, 6.337], [8.878, 5.3, 6.584], [1.109, 0.936, 5.5], [4.392, 8.308, 9.771], [0.96, 6.769, 8.481], [9.624, 3.639, 8.754], [4.681, 8.892, 7.23], [5.628, 5.337, 7.488], [1.744, 2.069, 9.049], [3.78, 10.468, 5.421], [0.788, 10.444, 12.533], [3.097, 2.356, 15.095], [1.283, 10.177, 10.068], [6.665, 5.83, 22.519], [7.92, 2.328, 24.1], [6.715, 2.531, 17.145], [6.728, 2.392, 20.418], [9.388, 5.832, 22.705], [6.666, 2.329, 22.518], [6.628, 0.579, 24.475], [2.324, 6.12, 16.871], [6.626, 7.585, 24.474], [1.293, 6.33, 18.602], [10.776, 2.342, 18.885], [11.018, 9.408, 18.768], [1.373, 4.081, 24.466], [10.504, 7.58, 22.993], [10.831, 7.592, 20.782], [2.896, 7.511, 20.772], [9.191, 0.299, 17.117], [6.876, 9.175, 20.458], [9.489, 0.655, 19.348], [7.922, 9.327, 24.1], [8.498, 9.297, 19.161], [4.14, 2.331, 22.714], [6.668, 9.325, 22.517], [10.503, 4.08, 22.992], [1.374, 0.58, 24.467], [8.168, 2.372, 18.777], [9.39, 9.329, 22.706], [10.775, 4.162, 20.811], [10.794, 0.568, 20.849], [5.252, 7.583, 23.004], [9.19, 5.661, 18.492], [9.07, 7.578, 24.523], [3.815, 4.08, 24.526], [6.635, 0.582, 16.471], [6.627, 4.083, 24.475], [5.568, 4.118, 20.89], [9.067, 4.08, 24.519], [2.665, 9.329, 24.1], [2.79, 4.09, 20.351], [1.373, 7.58, 24.467], [6.844, 7.368, 18.257], [8.441, 2.672, 16.063], [9.473, 3.949, 19.304], [2.838, 1.861, 18.578], [1.769, 2.406, 20.364], [1.416, 5.824, 22.51], [7.984, 0.691, 20.663], [2.666, 5.828, 24.099], [7.922, 5.83, 24.1], [2.43, 4.118, 17.166], [5.431, 0.524, 20.84], [5.998, 9.824, 18.723], [10.503, 0.581, 22.994], [4.138, 9.333, 22.714], [3.814, 0.581, 24.529], [4.138, 5.832, 22.713], [1.413, 2.328, 22.512], [9.069, 0.579, 24.522], [5.254, 0.581, 23.006], [2.889, 0.629, 20.667], [9.62, 7.476, 19.152], [1.915, 9.193, 20.428], [7.453, 9.389, 17.311], [5.254, 4.083, 23.003], [3.977, 0.442, 16.95], [6.704, 5.814, 20.439], [8.015, 4.141, 20.602], [1.415, 9.326, 22.512], [9.386, 2.329, 22.706], [2.667, 2.33, 24.098], [3.812, 7.58, 24.528], [1.909, 5.859, 20.496], [9.347, 8.192, 17.042], [6.182, 6.19, 17.015], [6.131, 8.61, 15.987], [10.26, 9.794, 14.879], [0.534, 2.898, 15.871], [5.566, 2.023, 18.751], [3.207, 8.346, 13.117], [7.489, 6.056, 15.692], [5.647, 7.546, 20.864], [6.446, 4.655, 18.035], [4.305, 6.344, 16.834], [2.222, 2.324, 16.758], [9.427, 1.615, 13.698], [10.903, 9.303, 16.798], [8.154, 7.287, 20.548], [9.809, 1.54, 15.586], [3.344, 9.352, 18.96], [8.168, 5.72, 14.104], [5.482, 3.186, 15.758], [4.731, 3.421, 13.27], [4.22, 0.461, 19.163], [9.82, 5.933, 13.566], [1.559, 5.902, 15.051], [4.918, 10.09, 15.608], [1.105, 0.641, 16.53], [1.098, 7.958, 13.391]]}, "run_times": ["melt and quench of 2 cells with the learned potential PET-MAD, 64 runs (170 atoms): 2,412 to 5,219 s each on 4 vCPUs (AMD EPYC, Intel Xeon).", "r²SCAN relaxation, 128 runs (170 atoms): 120 to 754 s each on 16 vCPUs (AMD EPYC, Intel Xeon).", "HSE06 single point, 4 runs (170 atoms): 473 to 785 s each on 16 vCPUs (AMD EPYC, Intel Xeon)."]}